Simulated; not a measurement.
{"formula": "Cs4PtS", "space_group": "P4/mmm", "property": "spin–orbit splittings at the band edges", "method": {"name": "r²SCAN with spin–orbit coupling", "program": "dft", "known_error": "In our tests on 11 semiconductors with no atom heavier than tellurium, r²SCAN's split-off energies were typically 5% under the measured ones (in Carrier and Wei, arXiv:cond-mat/0403409), while its gaps are usually too narrow, and its spin splittings have had only one test against measurement (Sakano et al., arXiv:1205.3005)."}, "notes": ["The bands, and so the gap, were made self-consistent with spin–orbit coupling, with no atom moved.", "The crystal has an inversion, which with time reversal keeps every level twofold, so no band's spins are split.", "The remaining notes are on the crystal's structure and ground state.", "In an intermetallic compound, boride, carbide or silicide of a transition metal, the gap in r²SCAN can be too wide as well as too narrow.", "With spin–orbit coupling a gap in r²SCAN is usually too narrow, so it needn't be nearer the real one than the gap without."], "structure": {"cell": {"a": 5.763, "c": 8.118}, "sites": [["Cs", "4i", 0, 0.5, 0.2499], ["Pt", "1a", 0, 0, 0], ["S", "1d", 0.5, 0.5, 0.5]], "relaxed_in": "r²SCAN", "starting_structure": "a calculated one from the Open Quantum Materials Database"}, "values": {"r²SCAN_gap_without_the_coupling_eV": 1.48, "r²SCAN_gap_with_the_coupling_eV": 1.09, "valence_top_at": "Z", "conduction_bottom_at": "Z", "valence_spin_splitting_meV": 0, "valence_spin_splitting_coefficient_α_eV_Å": 0, "conduction_spin_splitting_meV": 0, "conduction_spin_splitting_coefficient_α_eV_Å": 0}, "ground_state": {"method": "r²SCAN", "program": "dft", "energy_above_hull_meV_per_atom": 19, "magnetic_order": "none"}, "notes_on_the_results": {"notes": ["Without the coupling, neither edge is a threefold level that lies clear of the other bands, so no split-off energy is given."]}, "run_times": {"this_property": ["r²SCAN+SOC single point with band energies (6 atoms, 36 k-points, with a search for the band edges over many further k-points): 7 s on 16 vCPUs (Intel Xeon)."]}}